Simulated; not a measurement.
{"material": "amorphous Be₂La₂O₅ on GaN", "family": "amorphous insulators on GaN and silicon carbide", "design": {"channel": "GaN", "host": "Be", "guest": "La", "share": 0.5, "nitrogen": 0}, "what": "one periodic stack of amorphous Be₂La₂O₅ and GaN(0001), with two interfaces", "formula": "Be26Ga120La26H18N120O74", "method": "Quenched from the melt with the learned potential PET-MAD, and partly relaxed in r²SCAN with the channel's inner planes held. The barriers use this stack's line-up, HSE06 edges for the channel, and dielectric-dependent PBE0 edges for the vibrating glass. The channel is two mirrored halves, whose backs are capped with hydrogen and face each other across a gap.", "check_against_measurements": {"summary": "Barriers for holes were compared with 18 photoemission values from three groups, mostly of simple oxides on GaN. A change of insulator within one group's values was 0.63 eV off, against 1.03 eV for predicting no change, but among the metal oxides alone it was hardly better than predicting no change. Barriers for electrons failed the same check (1.6 eV off, no better than no change), and oxynitrides, the interface's own dipole and the other properties are unchecked.", "properties": {"barrier for holes": {"bar": "missed, with an error in a change of 0.63 eV, where 0.5 was allowed and predicting no change gives 1.03", "least_change_taken_as_resolved": "0.65 eV"}}, "failed": {"barrier for electrons": "an error in a change of 1.63 eV, against a bar of 0.50 and 1.60 for predicting no change"}}, "known_limit": "Against 12 measured cases on GaN and SiC, ten of this method's conduction edges were within about 0.8 eV, as often high as low. MgO's was about 3 eV too low, and that of an oxide of Al and Ti 1.5 eV too high. So a change in the barrier for electrons between insulators was no better than predicting none.", "caveats": ["By our own rule, a cell is partly crystallised if its cations' strongest Bragg peak is over half a perfect crystal's. Glassy ones have 0.15 to 0.4 of it, and some lie between.", "The hybrid's gaps of these glasses can miss those of real films by about 2 eV either way. Silica's is 9.9 eV against a measured 8.9 (Afanas'ev and Stesmans, 2000), and MgO's barriers on GaN are 2.3 eV for holes and 0.1 for electrons, against a measured 1.2 and 2.8 (Supardan and colleagues, 2019)."], "against_photoemission": "This very pair wasn't compared. In the check's La₂O₃ on GaN, the barrier for holes is 0.97 eV below one group's measured value. This design may miss by another amount.", "quench_ps": 13.8, "partly_crystallised": false, "strongest_bragg_peak_of_the_cations": 0.217, "barriers_ev": {"electrons": 1.812, "holes": 0.93}, "r2scan_gap_at_one_k_point_ev": 2.41, "largest_force_left_ev_angstrom": 0.157, "structure_from_learned_potential": {"lattice_angstrom": [[9.567, 5.524, 0.0], [-9.567, 5.524, 0.0], [0.0, 0.0, 45.948]], "sites_fractional": [["Ga", 0.9986, 0.4954, 0.6119], ["Ga", 0.1659, 0.8386, 0.6122], ["Ga", 0.9952, 0.9976, 0.6093], ["Ga", 0.1612, 0.3254, 0.6122], ["Ga", 0.3273, 0.6625, 0.6118], ["Ga", 0.3338, 0.1675, 0.6103], ["Ga", 0.516, 0.499, 0.6107], ["Ga", 0.6639, 0.8354, 0.6092], ["Ga", 0.5003, 0.0016, 0.6095], ["Ga", 0.6739, 0.3366, 0.6074], ["Ga", 0.8411, 0.6697, 0.6107], ["Ga", 0.8312, 0.1644, 0.6079], ["N", 0.1629, 0.667, 0.5982], ["N", 0.3332, 0.0, 0.5969], ["N", 0.1653, 0.1643, 0.5966], ["N", 0.3369, 0.495, 0.6005], ["N", 0.4921, 0.8289, 0.5966], ["N", 0.5031, 0.3306, 0.5955], ["N", 0.6727, 0.6711, 0.597], ["N", 0.8308, 0.999, 0.5949], ["N", 0.6667, 0.1658, 0.5953], ["N", 0.8401, 0.5043, 0.5954], ["N", 0.0016, 0.836, 0.5964], ["N", 0.0013, 0.3319, 0.5962], ["Ga", 0.1657, 0.6668, 0.555], ["Ga", 0.3329, 0.9997, 0.5543], ["Ga", 0.1664, 0.1666, 0.5542], ["Ga", 0.3337, 0.499, 0.5553], ["Ga", 0.4985, 0.8325, 0.5541], ["Ga", 0.4999, 0.3327, 0.5535], ["Ga", 0.6679, 0.6674, 0.5542], ["Ga", 0.8333, 0.9998, 0.5531], ["Ga", 0.6665, 0.1663, 0.5531], ["Ga", 0.8352, 0.5013, 0.5535], ["Ga", 0.0004, 0.8336, 0.554], ["Ga", 0.0008, 0.3338, 0.5539], ["N", 0.0, 0.5, 0.5402], ["N", 0.1667, 0.8333, 0.5402], ["N", 0.0, 0.0, 0.5402], ["N", 0.1667, 0.3333, 0.5402], ["N", 0.3333, 0.6667, 0.5402], ["N", 0.3333, 0.1667, 0.5402], ["N", 0.5, 0.5, 0.5402], ["N", 0.6667, 0.8333, 0.5402], ["N", 0.5, 0.0, 0.5402], ["N", 0.6667, 0.3333, 0.5402], ["N", 0.8333, 0.6667, 0.5402], ["N", 0.8333, 0.1667, 0.5402], ["Ga", 0.0, 0.5, 0.4976], ["Ga", 0.1667, 0.8333, 0.4976], ["Ga", 0.0, 0.0, 0.4976], ["Ga", 0.1667, 0.3333, 0.4976], ["Ga", 0.3333, 0.6667, 0.4976], ["Ga", 0.3333, 0.1667, 0.4976], ["Ga", 0.5, 0.5, 0.4976], ["Ga", 0.6667, 0.8333, 0.4976], ["Ga", 0.5, 0.0, 0.4976], ["Ga", 0.6667, 0.3333, 0.4976], ["Ga", 0.8333, 0.6667, 0.4976], ["Ga", 0.8333, 0.1667, 0.4976], ["N", 0.1667, 0.6667, 0.4837], ["N", 0.3333, 1.0, 0.4837], ["N", 0.1667, 0.1667, 0.4837], ["N", 0.3333, 0.5, 0.4837], ["N", 0.5, 0.8333, 0.4837], ["N", 0.5, 0.3333, 0.4837], ["N", 0.6667, 0.6667, 0.4837], ["N", 0.8333, 1.0, 0.4837], ["N", 0.6667, 0.1667, 0.4837], ["N", 0.8333, 0.5, 0.4837], ["N", 0.0, 0.8333, 0.4837], ["N", 1.0, 0.3333, 0.4837], ["Ga", 0.1667, 0.6667, 0.4411], ["Ga", 0.3333, 1.0, 0.4411], ["Ga", 0.1667, 0.1667, 0.4411], ["Ga", 0.3333, 0.5, 0.4411], ["Ga", 0.5, 0.8333, 0.4411], ["Ga", 0.5, 0.3333, 0.4411], ["Ga", 0.6667, 0.6667, 0.4411], ["Ga", 0.8333, 1.0, 0.4411], ["Ga", 0.6667, 0.1667, 0.4411], ["Ga", 0.8333, 0.5, 0.4411], ["Ga", 0.0, 0.8333, 0.4411], ["Ga", 1.0, 0.3333, 0.4411], ["N", 0.0, 0.5, 0.4271], ["N", 0.1667, 0.8333, 0.4271], ["N", 0.0, 0.0, 0.4271], ["N", 0.1667, 0.3333, 0.4271], ["N", 0.3333, 0.6667, 0.4271], ["N", 0.3333, 0.1667, 0.4271], ["N", 0.5, 0.5, 0.4271], ["N", 0.6667, 0.8333, 0.4271], ["N", 0.5, 0.0, 0.4271], ["N", 0.6667, 0.3333, 0.4271], ["N", 0.8333, 0.6667, 0.4271], ["N", 0.8333, 0.1667, 0.4271], ["Ga", 0.0, 0.5, 0.3845], ["Ga", 0.1667, 0.8333, 0.3845], ["Ga", 0.0, 0.0, 0.3845], ["Ga", 0.1667, 0.3333, 0.3845], ["Ga", 0.3333, 0.6667, 0.3845], ["Ga", 0.3333, 0.1667, 0.3845], ["Ga", 0.5, 0.5, 0.3845], ["Ga", 0.6667, 0.8333, 0.3845], ["Ga", 0.5, 0.0, 0.3845], ["Ga", 0.6667, 0.3333, 0.3845], ["Ga", 0.8333, 0.6667, 0.3845], ["Ga", 0.8333, 0.1667, 0.3845], ["N", 0.1667, 0.6667, 0.3706], ["N", 0.3333, 1.0, 0.3706], ["N", 0.1667, 0.1667, 0.3706], ["N", 0.3333, 0.5, 0.3706], ["N", 0.5, 0.8333, 0.3706], ["N", 0.5, 0.3333, 0.3706], ["N", 0.6667, 0.6667, 0.3706], ["N", 0.8333, 1.0, 0.3706], ["N", 0.6667, 0.1667, 0.3706], ["N", 0.8333, 0.5, 0.3706], ["N", 0.0, 0.8333, 0.3706], ["N", 1.0, 0.3333, 0.3706], ["H", 0.3333, 1.0, 0.3484], ["H", 0.1667, 0.1667, 0.3484], ["H", 0.3333, 0.5, 0.3484], ["H", 0.5, 0.8333, 0.3484], ["H", 0.6667, 0.6667, 0.3484], ["H", 0.6667, 0.1667, 0.3484], ["H", 0.8333, 0.5, 0.3484], ["H", 0.0, 0.8333, 0.3484], ["H", 1.0, 0.3333, 0.3484], ["Ga", 0.9953, 0.4953, 0.0008], ["Ga", 0.1669, 0.8361, 0.002], ["Ga", 0.0023, 0.0025, 0.0005], ["Ga", 0.1641, 0.3366, 0.9999], ["Ga", 0.3375, 0.6739, 0.9962], ["Ga", 0.3288, 0.1639, 0.0008], ["Ga", 0.4923, 0.4959, 0.0012], ["Ga", 0.6757, 0.8349, 0.9996], ["Ga", 0.5009, 0.006, 0.002], ["Ga", 0.664, 0.3367, 0.0015], ["Ga", 0.842, 0.6673, 0.0011], ["Ga", 0.8308, 0.1609, 0.0001], ["N", 0.1664, 0.6653, 0.0124], ["N", 0.333, 0.0026, 0.0156], ["N", 0.1665, 0.1707, 0.0143], ["N", 0.3305, 0.5054, 0.0135], ["N", 0.5058, 0.8369, 0.0124], ["N", 0.4945, 0.3306, 0.0144], ["N", 0.6661, 0.6619, 0.0123], ["N", 0.8358, 0.9991, 0.0151], ["N", 0.6695, 0.1708, 0.0141], ["N", 0.8331, 0.499, 0.0156], ["N", 0.0017, 0.8373, 0.015], ["N", 0.9972, 0.3296, 0.0137], ["Ga", 0.1672, 0.6661, 0.0558], ["Ga", 0.3333, 0.0007, 0.0575], ["Ga", 0.1665, 0.1672, 0.0567], ["Ga", 0.3326, 0.5011, 0.0562], ["Ga", 0.5006, 0.833, 0.0558], ["Ga", 0.4992, 0.3327, 0.0569], ["Ga", 0.6668, 0.6662, 0.0561], ["Ga", 0.8338, 0.9998, 0.0569], ["Ga", 0.6677, 0.1675, 0.0567], ["Ga", 0.8335, 0.4999, 0.0573], ["Ga", 0.0003, 0.8343, 0.0571], ["Ga", 0.9997, 0.3325, 0.0565], ["N", 0.0, 0.5, 0.0705], ["N", 0.1667, 0.8333, 0.0705], ["N", 0.0, 0.0, 0.0705], ["N", 0.1667, 0.3333, 0.0705], ["N", 0.3333, 0.6667, 0.0705], ["N", 0.3333, 0.1667, 0.0705], ["N", 0.5, 0.5, 0.0705], ["N", 0.6667, 0.8333, 0.0705], ["N", 0.5, 0.0, 0.0705], ["N", 0.6667, 0.3333, 0.0705], ["N", 0.8333, 0.6667, 0.0705], ["N", 0.8333, 0.1667, 0.0705], ["Ga", 0.0, 0.5, 0.113], ["Ga", 0.1667, 0.8333, 0.113], ["Ga", 0.0, 0.0, 0.113], ["Ga", 0.1667, 0.3333, 0.113], ["Ga", 0.3333, 0.6667, 0.113], ["Ga", 0.3333, 0.1667, 0.113], ["Ga", 0.5, 0.5, 0.113], ["Ga", 0.6667, 0.8333, 0.113], ["Ga", 0.5, 0.0, 0.113], ["Ga", 0.6667, 0.3333, 0.113], ["Ga", 0.8333, 0.6667, 0.113], ["Ga", 0.8333, 0.1667, 0.113], ["N", 0.1667, 0.6667, 0.127], ["N", 0.3333, 1.0, 0.127], ["N", 0.1667, 0.1667, 0.127], ["N", 0.3333, 0.5, 0.127], ["N", 0.5, 0.8333, 0.127], ["N", 0.5, 0.3333, 0.127], ["N", 0.6667, 0.6667, 0.127], ["N", 0.8333, 1.0, 0.127], ["N", 0.6667, 0.1667, 0.127], ["N", 0.8333, 0.5, 0.127], ["N", 0.0, 0.8333, 0.127], ["N", 1.0, 0.3333, 0.127], ["Ga", 0.1667, 0.6667, 0.1696], ["Ga", 0.3333, 1.0, 0.1696], ["Ga", 0.1667, 0.1667, 0.1696], ["Ga", 0.3333, 0.5, 0.1696], ["Ga", 0.5, 0.8333, 0.1696], ["Ga", 0.5, 0.3333, 0.1696], ["Ga", 0.6667, 0.6667, 0.1696], ["Ga", 0.8333, 1.0, 0.1696], ["Ga", 0.6667, 0.1667, 0.1696], ["Ga", 0.8333, 0.5, 0.1696], ["Ga", 0.0, 0.8333, 0.1696], ["Ga", 1.0, 0.3333, 0.1696], ["N", 0.0, 0.5, 0.1835], ["N", 0.1667, 0.8333, 0.1835], ["N", 0.0, 0.0, 0.1835], ["N", 0.1667, 0.3333, 0.1835], ["N", 0.3333, 0.6667, 0.1835], ["N", 0.3333, 0.1667, 0.1835], ["N", 0.5, 0.5, 0.1835], ["N", 0.6667, 0.8333, 0.1835], ["N", 0.5, 0.0, 0.1835], ["N", 0.6667, 0.3333, 0.1835], ["N", 0.8333, 0.6667, 0.1835], ["N", 0.8333, 0.1667, 0.1835], ["Ga", 0.0, 0.5, 0.2261], ["Ga", 0.1667, 0.8333, 0.2261], ["Ga", 0.0, 0.0, 0.2261], ["Ga", 0.1667, 0.3333, 0.2261], ["Ga", 0.3333, 0.6667, 0.2261], ["Ga", 0.3333, 0.1667, 0.2261], ["Ga", 0.5, 0.5, 0.2261], ["Ga", 0.6667, 0.8333, 0.2261], ["Ga", 0.5, 0.0, 0.2261], ["Ga", 0.6667, 0.3333, 0.2261], ["Ga", 0.8333, 0.6667, 0.2261], ["Ga", 0.8333, 0.1667, 0.2261], ["N", 0.1667, 0.6667, 0.24], ["N", 0.3333, 1.0, 0.24], ["N", 0.1667, 0.1667, 0.24], ["N", 0.3333, 0.5, 0.24], ["N", 0.5, 0.8333, 0.24], ["N", 0.5, 0.3333, 0.24], ["N", 0.6667, 0.6667, 0.24], ["N", 0.8333, 1.0, 0.24], ["N", 0.6667, 0.1667, 0.24], ["N", 0.8333, 0.5, 0.24], ["N", 0.0, 0.8333, 0.24], ["N", 1.0, 0.3333, 0.24], ["H", 0.3333, 1.0, 0.2622], ["H", 0.1667, 0.1667, 0.2622], ["H", 0.3333, 0.5, 0.2622], ["H", 0.5, 0.8333, 0.2622], ["H", 0.6667, 0.6667, 0.2622], ["H", 0.6667, 0.1667, 0.2622], ["H", 0.8333, 0.5, 0.2622], ["H", 0.0, 0.8333, 0.2622], ["H", 1.0, 0.3333, 0.2622], ["O", 0.9673, 0.0097, 0.6492], ["O", 0.8712, 0.1213, 0.8085], ["O", 0.7829, 0.2815, 0.6931], ["O", 0.4884, 0.3177, 0.796], ["O", 0.4674, 0.5834, 0.8635], ["Be", 0.0132, 0.7429, 0.6714], ["O", 0.9745, 0.8194, 0.6974], ["O", 0.5225, 0.0215, 0.6499], ["O", 0.7248, 0.6269, 0.7464], ["O", 0.3476, 0.9695, 0.917], ["O", 0.8605, 0.6616, 0.6509], ["Be", 0.82, 0.3615, 0.7564], ["O", 0.1422, 0.4826, 0.7726], ["O", 0.1534, 0.0588, 0.9096], ["Be", 0.7822, 0.4024, 0.713], ["O", 0.8035, 0.3613, 0.9178], ["La", 0.778, 0.8514, 0.6866], ["Be", 0.6758, 0.5692, 0.7155], ["Be", 0.3343, 0.9481, 0.9494], ["O", 0.9751, 0.5711, 0.8381], ["Be", 0.9736, 0.1524, 0.6537], ["O", 0.8478, 0.6547, 0.9023], ["O", 0.8572, 0.0266, 0.9124], ["O", 0.4544, 0.4644, 0.9605], ["O", 0.1284, 0.0241, 0.7412], ["O", 0.7229, 0.8465, 0.9598], ["La", 0.0567, 0.6851, 0.9302], ["O", 0.8643, 0.9849, 0.7588], ["Be", 0.3143, 0.3245, 0.9576], ["La", 0.4922, 0.6216, 0.7512], ["O", 0.4473, 0.0541, 0.7741], ["O", 0.6557, 0.8674, 0.6479], ["La", 0.1989, 0.7436, 0.8523], ["Be", 0.543, 0.4907, 0.8695], ["O", 0.035, 0.9778, 0.8414], ["La", 0.2054, 0.1976, 0.8623], ["La", 0.3256, 0.8238, 0.7831], ["O", 0.7205, 0.4874, 0.6954], ["O", 0.8406, 0.2286, 0.7583], ["Be", 0.245, 0.9885, 0.8957], ["O", 0.6203, 0.9545, 0.6955], ["O", 0.1258, 0.2836, 0.6534], ["O", 0.359, 0.2956, 0.7055], ["La", 0.4836, 0.1358, 0.8263], ["La", 0.5946, 0.9345, 0.9317], ["O", 0.8754, 0.6666, 0.962], ["O", 0.1869, 0.5215, 0.7019], ["O", 0.0097, 0.0194, 0.9597], ["La", 0.3445, 0.5522, 0.9188], ["La", 0.6773, 0.611, 0.9371], ["Be", 0.5854, 0.7328, 0.8728], ["Be", 0.4185, 0.4164, 0.8001], ["Be", 0.0121, 0.0723, 0.7415], ["Be", 0.0947, 0.601, 0.7153], ["O", 0.3542, 0.1131, 0.8708], ["La", 0.3684, 0.1995, 0.7521], ["O", 0.568, 0.4914, 0.6496], ["O", 0.6291, 0.0961, 0.8959], ["O", 0.7072, 0.8488, 0.8552], ["Be", 0.8093, 0.4016, 0.9493], ["O", 0.5752, 0.6217, 0.7035], ["O", 0.3575, 0.7012, 0.9562], ["Be", 0.6458, 0.9961, 0.6618], ["O", 0.1591, 0.8601, 0.8083], ["O", 0.3206, 0.3751, 0.8281], ["O", 0.9598, 0.3183, 0.8691], ["Be", 0.0437, 0.5391, 0.76], ["O", 0.666, 0.3625, 0.9617], ["O", 0.1838, 0.3429, 0.9583], ["O", 0.6467, 0.4885, 0.8483], ["Be", 0.3374, 0.5067, 0.8432], ["Be", 0.15, 0.0722, 0.9429], ["Be", 0.7281, 0.5164, 0.6606], ["O", 0.9435, 0.4757, 0.7281], ["O", 0.4834, 0.0279, 0.9627], ["Be", 0.8628, 0.9966, 0.9482], ["O", 0.1856, 0.3561, 0.8929], ["La", 0.3672, 0.463, 0.6747], ["O", 0.1418, 0.695, 0.7454], ["O", 0.2903, 0.6384, 0.652], ["O", 0.9618, 0.4596, 0.9611], ["La", 0.1567, 0.0547, 0.6848], ["O", 0.0678, 0.2242, 0.7575], ["O", 0.3013, 0.177, 0.959], ["O", 0.8214, 0.1205, 0.9605], ["O", 0.7209, 0.3632, 0.6465], ["O", 0.8912, 0.7821, 0.7997], ["O", 0.9935, 0.4512, 0.6518], ["La", 0.7373, 0.8682, 0.8011], ["La", 0.9749, 0.2832, 0.925], ["La", 0.3489, 0.8472, 0.6817], ["O", 0.425, 0.898, 0.8292], ["La", 0.9223, 0.8759, 0.8843], ["O", 0.3406, 0.184, 0.6498], ["Be", 0.1325, 0.5604, 0.669], ["O", 0.401, 0.0428, 0.7094], ["O", 0.9026, 0.4838, 0.7798], ["Be", 0.908, 0.1403, 0.7733], ["La", 0.721, 0.5225, 0.8], ["O", 0.5532, 0.5957, 0.797], ["O", 0.121, 0.8341, 0.8863], ["La", 0.9799, 0.7861, 0.7493], ["O", 0.5402, 0.8417, 0.7654], ["Be", 0.1835, 0.369, 0.7674], ["Be", 0.8357, 0.3228, 0.6603], ["La", 0.6228, 0.0675, 0.7388], ["La", 0.9836, 0.3817, 0.8156], ["O", 0.9708, 0.0813, 0.7055], ["Be", 0.1209, 0.4433, 0.8752], ["O", 0.3338, 0.3975, 0.7688], ["O", 0.1584, 0.8654, 0.6521], ["La", 0.5198, 0.2136, 0.9182], ["O", 0.7188, 0.2594, 0.8353], ["O", 0.2066, 0.5236, 0.8454], ["O", 0.1889, 0.868, 0.9626], ["O", 0.6761, 0.3196, 0.7406], ["O", 0.5251, 0.4264, 0.9005], ["O", 0.1397, 0.5649, 0.899], ["Be", 0.0331, 0.8768, 0.8169], ["La", 0.9949, 0.299, 0.7117], ["La", 0.812, 0.4548, 0.8722], ["La", 0.5298, 0.2398, 0.6793], ["La", 0.7646, 0.0947, 0.8599], ["O", 0.0968, 0.6701, 0.6857], ["O", 0.8337, 0.1641, 0.6498], ["O", 0.5774, 0.7391, 0.9066]]}, "structure_after_r2scan": {"lattice_angstrom": [[9.567, 5.524, 0.0], [-9.567, 5.524, 0.0], [0.0, 0.0, 45.948]], "sites_fractional": [["Ga", 0.9992, 0.4967, 0.6117], ["Ga", 0.1652, 0.84, 0.6122], ["Ga", 0.9957, 0.9996, 0.6096], ["Ga", 0.1631, 0.3276, 0.6121], ["Ga", 0.3272, 0.6653, 0.612], ["Ga", 0.334, 0.1675, 0.6098], ["Ga", 0.5159, 0.4997, 0.6107], ["Ga", 0.6644, 0.8365, 0.6092], ["Ga", 0.4993, 0.0009, 0.6096], ["Ga", 0.674, 0.3376, 0.6075], ["Ga", 0.841, 0.6708, 0.6105], ["Ga", 0.8327, 0.1667, 0.6087], ["N", 0.1629, 0.6688, 0.598], ["N", 0.3331, 1.0, 0.5965], ["N", 0.1658, 0.1656, 0.5964], ["N", 0.338, 0.4977, 0.6004], ["N", 0.4931, 0.8297, 0.5965], ["N", 0.5035, 0.3316, 0.5953], ["N", 0.6728, 0.672, 0.5969], ["N", 0.831, 0.0008, 0.5951], ["N", 0.667, 0.1662, 0.5958], ["N", 0.8402, 0.5054, 0.5953], ["N", 0.0012, 0.8377, 0.5963], ["N", 0.0029, 0.3337, 0.596], ["Ga", 0.1656, 0.6672, 0.5551], ["Ga", 0.3328, 0.9995, 0.5543], ["Ga", 0.1664, 0.1667, 0.5542], ["Ga", 0.3338, 0.4994, 0.5555], ["Ga", 0.4986, 0.8326, 0.5542], ["Ga", 0.5001, 0.3328, 0.5535], ["Ga", 0.668, 0.6676, 0.5543], ["Ga", 0.8333, 0.0002, 0.5534], ["Ga", 0.6666, 0.1662, 0.5536], ["Ga", 0.8353, 0.5015, 0.5536], ["Ga", 0.0004, 0.8339, 0.5541], ["Ga", 0.0009, 0.3339, 0.554], ["N", 0.0, 0.5, 0.5402], ["N", 0.1667, 0.8333, 0.5402], ["N", 0.0, 0.0, 0.5402], ["N", 0.1667, 0.3333, 0.5402], ["N", 0.3333, 0.6667, 0.5402], ["N", 0.3333, 0.1667, 0.5402], ["N", 0.5, 0.5, 0.5402], ["N", 0.6667, 0.8333, 0.5402], ["N", 0.5, 0.0, 0.5402], ["N", 0.6667, 0.3333, 0.5402], ["N", 0.8333, 0.6667, 0.5402], ["N", 0.8333, 0.1667, 0.5402], ["Ga", 0.0, 0.5, 0.4976], ["Ga", 0.1667, 0.8333, 0.4976], ["Ga", 0.0, 0.0, 0.4976], ["Ga", 0.1667, 0.3333, 0.4976], ["Ga", 0.3333, 0.6667, 0.4976], ["Ga", 0.3333, 0.1667, 0.4976], ["Ga", 0.5, 0.5, 0.4976], ["Ga", 0.6667, 0.8333, 0.4976], ["Ga", 0.5, 0.0, 0.4976], ["Ga", 0.6667, 0.3333, 0.4976], ["Ga", 0.8333, 0.6667, 0.4976], ["Ga", 0.8333, 0.1667, 0.4976], ["N", 0.1667, 0.6667, 0.4837], ["N", 0.3333, 1.0, 0.4837], ["N", 0.1667, 0.1667, 0.4837], ["N", 0.3333, 0.5, 0.4837], ["N", 0.5, 0.8333, 0.4837], ["N", 0.5, 0.3333, 0.4837], ["N", 0.6667, 0.6667, 0.4837], ["N", 0.8333, 1.0, 0.4837], ["N", 0.6667, 0.1667, 0.4837], ["N", 0.8333, 0.5, 0.4837], ["N", 0.0, 0.8333, 0.4837], ["N", 1.0, 0.3333, 0.4837], ["Ga", 0.1667, 0.6667, 0.4411], ["Ga", 0.3333, 1.0, 0.4411], ["Ga", 0.1667, 0.1667, 0.4411], ["Ga", 0.3333, 0.5, 0.4411], ["Ga", 0.5, 0.8333, 0.4411], ["Ga", 0.5, 0.3333, 0.4411], ["Ga", 0.6667, 0.6667, 0.4411], ["Ga", 0.8333, 1.0, 0.4411], ["Ga", 0.6667, 0.1667, 0.4411], ["Ga", 0.8333, 0.5, 0.4411], ["Ga", 0.0, 0.8333, 0.4411], ["Ga", 1.0, 0.3333, 0.4411], ["N", 0.0, 0.5, 0.4271], ["N", 0.1667, 0.8333, 0.4271], ["N", 0.0, 0.0, 0.4271], ["N", 0.1667, 0.3333, 0.4271], ["N", 0.3333, 0.6667, 0.4271], ["N", 0.3333, 0.1667, 0.4271], ["N", 0.5, 0.5, 0.4271], ["N", 0.6667, 0.8333, 0.4271], ["N", 0.5, 0.0, 0.4271], ["N", 0.6667, 0.3333, 0.4271], ["N", 0.8333, 0.6667, 0.4271], ["N", 0.8333, 0.1667, 0.4271], ["Ga", 0.0, 0.5, 0.3845], ["Ga", 0.1667, 0.8333, 0.3845], ["Ga", 0.0, 0.0, 0.3845], ["Ga", 0.1667, 0.3333, 0.3845], ["Ga", 0.3333, 0.6667, 0.3845], ["Ga", 0.3333, 0.1667, 0.3845], ["Ga", 0.5, 0.5, 0.3845], ["Ga", 0.6667, 0.8333, 0.3845], ["Ga", 0.5, 0.0, 0.3845], ["Ga", 0.6667, 0.3333, 0.3845], ["Ga", 0.8333, 0.6667, 0.3845], ["Ga", 0.8333, 0.1667, 0.3845], ["N", 0.1667, 0.6667, 0.3706], ["N", 0.3333, 1.0, 0.3706], ["N", 0.1667, 0.1667, 0.3706], ["N", 0.3333, 0.5, 0.3706], ["N", 0.5, 0.8333, 0.3706], ["N", 0.5, 0.3333, 0.3706], ["N", 0.6667, 0.6667, 0.3706], ["N", 0.8333, 1.0, 0.3706], ["N", 0.6667, 0.1667, 0.3706], ["N", 0.8333, 0.5, 0.3706], ["N", 0.0, 0.8333, 0.3706], ["N", 1.0, 0.3333, 0.3706], ["H", 0.3333, 1.0, 0.3484], ["H", 0.1667, 0.1667, 0.3484], ["H", 0.3333, 0.5, 0.3484], ["H", 0.5, 0.8333, 0.3484], ["H", 0.6667, 0.6667, 0.3484], ["H", 0.6667, 0.1667, 0.3484], ["H", 0.8333, 0.5, 0.3484], ["H", 0.0, 0.8333, 0.3484], ["H", 1.0, 0.3333, 0.3484], ["Ga", 0.9979, 0.4961, 0.001], ["Ga", 0.1665, 0.8341, 0.0012], ["Ga", 0.001, 0.0014, 0.0002], ["Ga", 0.1632, 0.3361, 0.9993], ["Ga", 0.3375, 0.6732, 0.9965], ["Ga", 0.3281, 0.1641, 0.0008], ["Ga", 0.4926, 0.495, 0.0009], ["Ga", 0.6745, 0.8357, 0.9996], ["Ga", 0.4984, 0.0043, 0.002], ["Ga", 0.6634, 0.3319, 0.0018], ["Ga", 0.8368, 0.6607, 0.0007], ["Ga", 0.8305, 0.1618, 0.0006], ["N", 0.168, 0.6662, 0.013], ["N", 0.3304, 0.0015, 0.0154], ["N", 0.1653, 0.1696, 0.0142], ["N", 0.3305, 0.5041, 0.0135], ["N", 0.5051, 0.8368, 0.0128], ["N", 0.4945, 0.3299, 0.0146], ["N", 0.6656, 0.6622, 0.0123], ["N", 0.8357, 0.9988, 0.0152], ["N", 0.6675, 0.1671, 0.0148], ["N", 0.8326, 0.4961, 0.016], ["N", 0.9984, 0.8329, 0.0138], ["N", 0.9977, 0.3293, 0.0141], ["Ga", 0.1675, 0.6664, 0.0559], ["Ga", 0.3329, 0.0006, 0.0573], ["Ga", 0.1663, 0.1674, 0.0565], ["Ga", 0.3323, 0.501, 0.056], ["Ga", 0.5005, 0.8331, 0.0558], ["Ga", 0.4991, 0.3326, 0.0568], ["Ga", 0.6666, 0.6661, 0.0559], ["Ga", 0.8338, 0.9999, 0.0569], ["Ga", 0.6673, 0.167, 0.0569], ["Ga", 0.8335, 0.4996, 0.0573], ["Ga", 0.9998, 0.8336, 0.0564], ["Ga", 0.9999, 0.3326, 0.0565], ["N", 0.0, 0.5, 0.0705], ["N", 0.1667, 0.8333, 0.0705], ["N", 0.0, 0.0, 0.0705], ["N", 0.1667, 0.3333, 0.0705], ["N", 0.3333, 0.6667, 0.0705], ["N", 0.3333, 0.1667, 0.0705], ["N", 0.5, 0.5, 0.0705], ["N", 0.6667, 0.8333, 0.0705], ["N", 0.5, 0.0, 0.0705], ["N", 0.6667, 0.3333, 0.0705], ["N", 0.8333, 0.6667, 0.0705], ["N", 0.8333, 0.1667, 0.0705], ["Ga", 0.0, 0.5, 0.113], ["Ga", 0.1667, 0.8333, 0.113], ["Ga", 0.0, 0.0, 0.113], ["Ga", 0.1667, 0.3333, 0.113], ["Ga", 0.3333, 0.6667, 0.113], ["Ga", 0.3333, 0.1667, 0.113], ["Ga", 0.5, 0.5, 0.113], ["Ga", 0.6667, 0.8333, 0.113], ["Ga", 0.5, 0.0, 0.113], ["Ga", 0.6667, 0.3333, 0.113], ["Ga", 0.8333, 0.6667, 0.113], ["Ga", 0.8333, 0.1667, 0.113], ["N", 0.1667, 0.6667, 0.127], ["N", 0.3333, 1.0, 0.127], ["N", 0.1667, 0.1667, 0.127], ["N", 0.3333, 0.5, 0.127], ["N", 0.5, 0.8333, 0.127], ["N", 0.5, 0.3333, 0.127], ["N", 0.6667, 0.6667, 0.127], ["N", 0.8333, 1.0, 0.127], ["N", 0.6667, 0.1667, 0.127], ["N", 0.8333, 0.5, 0.127], ["N", 0.0, 0.8333, 0.127], ["N", 1.0, 0.3333, 0.127], ["Ga", 0.1667, 0.6667, 0.1696], ["Ga", 0.3333, 1.0, 0.1696], ["Ga", 0.1667, 0.1667, 0.1696], ["Ga", 0.3333, 0.5, 0.1696], ["Ga", 0.5, 0.8333, 0.1696], ["Ga", 0.5, 0.3333, 0.1696], ["Ga", 0.6667, 0.6667, 0.1696], ["Ga", 0.8333, 1.0, 0.1696], ["Ga", 0.6667, 0.1667, 0.1696], ["Ga", 0.8333, 0.5, 0.1696], ["Ga", 0.0, 0.8333, 0.1696], ["Ga", 1.0, 0.3333, 0.1696], ["N", 0.0, 0.5, 0.1835], ["N", 0.1667, 0.8333, 0.1835], ["N", 0.0, 0.0, 0.1835], ["N", 0.1667, 0.3333, 0.1835], ["N", 0.3333, 0.6667, 0.1835], ["N", 0.3333, 0.1667, 0.1835], ["N", 0.5, 0.5, 0.1835], ["N", 0.6667, 0.8333, 0.1835], ["N", 0.5, 0.0, 0.1835], ["N", 0.6667, 0.3333, 0.1835], ["N", 0.8333, 0.6667, 0.1835], ["N", 0.8333, 0.1667, 0.1835], ["Ga", 0.0, 0.5, 0.2261], ["Ga", 0.1667, 0.8333, 0.2261], ["Ga", 0.0, 0.0, 0.2261], ["Ga", 0.1667, 0.3333, 0.2261], ["Ga", 0.3333, 0.6667, 0.2261], ["Ga", 0.3333, 0.1667, 0.2261], ["Ga", 0.5, 0.5, 0.2261], ["Ga", 0.6667, 0.8333, 0.2261], ["Ga", 0.5, 0.0, 0.2261], ["Ga", 0.6667, 0.3333, 0.2261], ["Ga", 0.8333, 0.6667, 0.2261], ["Ga", 0.8333, 0.1667, 0.2261], ["N", 0.1667, 0.6667, 0.24], ["N", 0.3333, 1.0, 0.24], ["N", 0.1667, 0.1667, 0.24], ["N", 0.3333, 0.5, 0.24], ["N", 0.5, 0.8333, 0.24], ["N", 0.5, 0.3333, 0.24], ["N", 0.6667, 0.6667, 0.24], ["N", 0.8333, 1.0, 0.24], ["N", 0.6667, 0.1667, 0.24], ["N", 0.8333, 0.5, 0.24], ["N", 0.0, 0.8333, 0.24], ["N", 1.0, 0.3333, 0.24], ["H", 0.3333, 1.0, 0.2622], ["H", 0.1667, 0.1667, 0.2622], ["H", 0.3333, 0.5, 0.2622], ["H", 0.5, 0.8333, 0.2622], ["H", 0.6667, 0.6667, 0.2622], ["H", 0.6667, 0.1667, 0.2622], ["H", 0.8333, 0.5, 0.2622], ["H", 0.0, 0.8333, 0.2622], ["H", 1.0, 0.3333, 0.2622], ["O", 0.9698, 0.0169, 0.6492], ["O", 0.8595, 0.1278, 0.809], ["O", 0.7798, 0.285, 0.6932], ["O", 0.4791, 0.3267, 0.7944], ["O", 0.4545, 0.5933, 0.8623], ["Be", 0.0073, 0.7472, 0.6711], ["O", 0.9737, 0.8259, 0.6974], ["O", 0.51, 0.0088, 0.6501], ["O", 0.725, 0.6383, 0.7461], ["O", 0.3506, 0.9819, 0.9164], ["O", 0.8572, 0.6659, 0.6508], ["Be", 0.815, 0.3693, 0.7561], ["O", 0.1374, 0.4934, 0.7729], ["O", 0.155, 0.0708, 0.9095], ["Be", 0.7787, 0.4072, 0.7127], ["O", 0.8253, 0.4384, 0.9189], ["La", 0.7812, 0.8605, 0.6877], ["Be", 0.6746, 0.5761, 0.7155], ["Be", 0.3297, 0.9476, 0.9485], ["O", 0.9631, 0.5796, 0.838], ["Be", 0.9798, 0.1621, 0.654], ["O", 0.8366, 0.6816, 0.9005], ["O", 0.8513, 0.0322, 0.9134], ["O", 0.4564, 0.4625, 0.9605], ["O", 0.1238, 0.0332, 0.7421], ["O", 0.7199, 0.8509, 0.9598], ["La", 0.0437, 0.6887, 0.9266], ["O", 0.8579, 0.993, 0.7587], ["Be", 0.3131, 0.3271, 0.9575], ["La", 0.4867, 0.6305, 0.7498], ["O", 0.4379, 0.0556, 0.7732], ["O", 0.6544, 0.8644, 0.6482], ["La", 0.1905, 0.7509, 0.8517], ["Be", 0.5282, 0.5006, 0.8683], ["O", 0.0327, 0.9908, 0.8399], ["La", 0.2029, 0.21, 0.8622], ["La", 0.3208, 0.8256, 0.7839], ["O", 0.7191, 0.4933, 0.6953], ["O", 0.8331, 0.2358, 0.759], ["Be", 0.2454, 0.0005, 0.8951], ["O", 0.5962, 0.9377, 0.6969], ["O", 0.1342, 0.2899, 0.6533], ["O", 0.3566, 0.3027, 0.7042], ["La", 0.4644, 0.142, 0.8246], ["La", 0.595, 0.9433, 0.9316], ["O", 0.8464, 0.6248, 0.9615], ["O", 0.1837, 0.5293, 0.7019], ["O", 0.006, 0.0178, 0.9596], ["La", 0.3279, 0.5506, 0.919], ["La", 0.6666, 0.6257, 0.9344], ["Be", 0.5716, 0.7425, 0.8718], ["Be", 0.411, 0.4271, 0.7986], ["Be", 0.0084, 0.0811, 0.7423], ["Be", 0.0881, 0.6053, 0.715], ["O", 0.3486, 0.12, 0.87], ["La", 0.362, 0.2068, 0.751], ["O", 0.5647, 0.4915, 0.6495], ["O", 0.6632, 0.146, 0.9019], ["O", 0.6945, 0.8623, 0.8549], ["Be", 0.8176, 0.4583, 0.9526], ["O", 0.5753, 0.6286, 0.703], ["O", 0.3625, 0.7015, 0.9569], ["Be", 0.6118, 0.9637, 0.6635], ["O", 0.1529, 0.8668, 0.8072], ["O", 0.3114, 0.384, 0.8267], ["O", 0.9422, 0.3281, 0.8686], ["Be", 0.0394, 0.5479, 0.7596], ["O", 0.6646, 0.3458, 0.9623], ["O", 0.183, 0.3445, 0.9581], ["O", 0.6309, 0.498, 0.8469], ["Be", 0.3257, 0.5146, 0.8419], ["Be", 0.147, 0.0816, 0.9425], ["Be", 0.7264, 0.521, 0.6607], ["O", 0.9393, 0.4819, 0.728], ["O", 0.4768, 0.0242, 0.9629], ["Be", 0.8629, 0.0071, 0.9484], ["O", 0.1644, 0.3577, 0.8923], ["La", 0.3675, 0.4757, 0.6745], ["O", 0.1392, 0.7033, 0.7445], ["O", 0.2881, 0.6451, 0.652], ["O", 0.968, 0.47, 0.9618], ["La", 0.1574, 0.0631, 0.6845], ["O", 0.0605, 0.2318, 0.7586], ["O", 0.2992, 0.1789, 0.9591], ["O", 0.8208, 0.1243, 0.9613], ["O", 0.7211, 0.3662, 0.6465], ["O", 0.8842, 0.7875, 0.7999], ["O", 0.9938, 0.4569, 0.6515], ["La", 0.729, 0.8714, 0.8012], ["La", 0.9408, 0.2941, 0.9239], ["La", 0.3309, 0.8479, 0.6837], ["O", 0.4243, 0.9102, 0.8302], ["La", 0.9193, 0.8981, 0.8834], ["O", 0.341, 0.1789, 0.6492], ["Be", 0.1296, 0.5652, 0.6688], ["O", 0.3911, 0.0502, 0.7093], ["O", 0.8981, 0.4953, 0.779], ["Be", 0.8993, 0.1463, 0.7739], ["La", 0.7115, 0.527, 0.7986], ["O", 0.5435, 0.6034, 0.7958], ["O", 0.1194, 0.8456, 0.8857], ["La", 0.9787, 0.7949, 0.7505], ["O", 0.5332, 0.8488, 0.7656], ["Be", 0.1772, 0.3787, 0.7676], ["Be", 0.8364, 0.3255, 0.6602], ["La", 0.6148, 0.0723, 0.7392], ["La", 0.9726, 0.3893, 0.8148], ["O", 0.9701, 0.0903, 0.7057], ["Be", 0.1078, 0.4488, 0.8745], ["O", 0.3272, 0.4073, 0.7672], ["O", 0.1526, 0.8677, 0.6519], ["La", 0.5174, 0.2277, 0.9214], ["O", 0.701, 0.267, 0.8336], ["O", 0.1927, 0.5276, 0.8444], ["O", 0.1843, 0.8597, 0.9617], ["O", 0.6714, 0.3273, 0.7404], ["O", 0.5107, 0.4362, 0.8996], ["O", 0.1364, 0.5758, 0.898], ["Be", 0.0277, 0.8855, 0.8164], ["La", 0.9906, 0.3052, 0.7123], ["La", 0.7928, 0.463, 0.8707], ["La", 0.5281, 0.2452, 0.6789], ["La", 0.7435, 0.1041, 0.8578], ["O", 0.0869, 0.6707, 0.6852], ["O", 0.8479, 0.1804, 0.6497], ["O", 0.5624, 0.7474, 0.9056]]}, "definitions": "The barrier for holes is the channel's valence edge less the insulator's, and that for electrons is the insulator's conduction edge less the channel's. By our own rule, the glass's valence edge passes over one filled level for every 20 anions, which in oxides usually puts it 0.2 to 0.7 eV under the highest, and with nitrogen can put it further. Its conduction edge passes over up to as many empty levels that are spread over fewer than ten atoms.", "run_times": ["r²SCAN and HSE06 on the channel's crystal (4 atoms): 11 s on 16 vCPUs (Intel Xeon).", "melt, quench and vibrations of the glass with PET-MAD, 6 runs (108 atoms): 2,300 to 4,019 s each on 4 vCPUs (AMD EPYC).", "r²SCAN relaxation of the glass in the DFT code, 6 runs (108 atoms): 173 to 615 s each on 16 vCPUs (AMD EPYC, Intel Xeon).", "levels of the glass in the DFT code, once with HSE06 and twice with dielectric-dependent PBE0, 6 runs (108 atoms): 226 to 389 s each on 16 vCPUs (AMD EPYC, Intel Xeon).", "melt and quench of the insulator on the channel with PET-MAD, 10 runs (294 atoms): 801 to 4,355 s each on 16 vCPUs (AMD EPYC, Intel Xeon).", "r²SCAN relaxation of the stack in the DFT code, 10 runs (384 atoms): 479 to 1,226 s each on 16 vCPUs (AMD EPYC, Intel Xeon)."]}